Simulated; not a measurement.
{"defect": "La in place of Hf", "place": "2.7 Å from the electrode's outer plane at interface 1", "stack": "amorphous HfO₂ between W(110) electrodes with 6.2 more O per nm²", "series": ["La in place of the oxide's cation, in a stack of amorphous HfO₂ between W(110) electrodes with 6.2 more O per nm², by its depth", "Impurities in place of the oxide's cation at interface 1, in a stack of amorphous HfO₂ between W(110) electrodes with 6.2 more O per nm², by the element", "La in place of the oxide's cation at the interface, for amorphous HfO₂ between electrodes, by the electrode"], "model": "The clean cell has 250 atoms and an area of 114 Å², with sides of 10.4 and 11.0 Å. It repeats the electrode and the oxide with no vacuum, so it's a shorted capacitor with two interfaces, whose outer planes of metal are 19.9 Å apart. The electrode is 5 atomic planes of bcc W(110). It has r²SCAN's lattice. The oxide has 7 O atoms beyond its formula for each interface. So thin a glass lies partly in layers along the electrodes. The learned potential PET-MAD melted the oxide and cooled it over 19 ps to its bulk's density, with springs that kept the electrode whole and the layers from mixing. r²SCAN took the lowest of 3 such stacks, tried 28 local disturbances on it (none of the last round lowered it by over 0.06 eV), and relaxed its atoms and period. It is one model, and a real interface has many structures. A barrier comes from a straight line through the oxide's inner potentials, extended towards the metal, though in a glass they can bend. ", "method": "Plane-wave PAW DFT, with waves that fade out about a cutoff of 510 eV and end at 561, a shifted 2×2×1 k-mesh and 0.2 eV of Gaussian smearing, extrapolated to none. The meta-GGA r²SCAN relaxed all the atoms. The screened hybrid HSE06, the meta-GGA LAK and the GGA PBEsol are single points on its structures. Each functional's last run had a search for lower electronic states, and a free spin unless a note says otherwise. A hybrid gives the oxide the widest gap of these, and is the least suited to the metal. The learned potential PET-MAD relaxed 12 starts at this site. r²SCAN relaxed 1 of the resulting forms. Before r²SCAN's lowest form was chosen, another learned potential relaxed 64 distortions of the best so far, and r²SCAN relaxed 3 of the new forms that it gave. The lattice is the clean stack's. Every formation energy includes r²SCAN's step to a 4×4×1 mesh, which is +0.04 eV. The oxide's band edges are its bulk's in the same functional, lined up by the potential at its inner atoms. A glass's lie in the tails of its bands. The cell is neutral, so any charge on the defect comes from the electrodes, whose Fermi level sets it. Every value is for this cell's 8.8 × 10¹³ defects per cm², with no correction to a lone defect. Inside the oxide that density favours smaller charges, lowers a positive defect's levels and raises a negative one's. No value has vibrations or temperature.", "known_errors": "Against 10 measured barriers for electrons, in stacks with stoichiometric interfaces, HSE06 was 1.34 eV off on average (42% of their size), mostly too low. That failed our check, as it did no better between like cases than predicting no change. Against 8 measured barriers for electrons, in stacks with oxidised interfaces, HSE06 was 0.80 eV off on average (25% of their size), mostly too low. That failed our check, as it did no better between like cases than predicting no change. A defect's shift of the barrier had the measured sign in 9 of 9 cases in HSE06, as a median over sites, though 7 of those medians were under 0.1 eV. No formation energy or size of a shift was checked. Where this model's barriers differ from a real gate's, a defect inside the oxide can take another charge there, and its energy differs by about its charge times that. In r²SCAN, doubling the cell's area (at one k-point) lowered the formation energies of charged defects inside the oxide by 0.07 to 0.21 eV in HfO₂ (four cases, averaging 3.5% of their mean size) and by 0.4 to 0.5 eV in SiO₂ (three, 23%). It moved two in amorphous Al₂O₃ by −0.1 and +0.7 eV, the second of which had rebuilt the small cell's glass, and two at an interface by up to 0.06 eV. A harder search, from other random starts, agreed within 0.02 eV in 22 of 23 sampled cases, and lowered one O vacancy in a glass by 1.4 eV (23%). Both used only PET-MAD. Further starts from another learned potential lowered 5 of 50 cases by over 0.1 eV, by a median of 0.4 eV (19%) and up to 4.8, and the method says whether this case had those. No search annealed, so a lower form can still be missed, above all in a glass.", "notes": ["In r²SCAN the bonding also changed over 5 Å from the defect (W70–O175), which is particular to this model, and the bands' shifts include that dipole.", "The barrier's shift is this form's, and not the defect's in general. In r²SCAN another form, in which no atom has left its site, is 0.31 eV higher, and at this cell's density shifts it by +0.21 eV instead of +0.48."], "conventions": "A formation energy exchanges atoms with double hcp La and hcp Hf. A solid element has its r²SCAN structure and no spin, and a hybrid's energy for a metal is a doubtful zero. Edges and peaks count from the Fermi level, and the near atoms' places from the defect, with z rising through the oxide from interface 1 to 2. The barrier runs from the Fermi level to the oxide's conduction edge. The bands' shift fades towards a far electrode because the two are shorted. The barrier's shift follows that of the bands back to the nearer interface, and a positive one raises the electrode's effective work function. A peak is one in the density of Kohn–Sham states on the oxide's atoms near the defect, between −5 and +2.8 eV, and isn't a charge transition level. An orbital of both spins that lay wholly on those atoms would count as two states.", "the_site_in_the_clean_stack_in_r²SCAN": [{"atom": "Hf159", "bonds_angstrom": ["O 2.04", "O 2.11", "O 2.11", "O 2.14", "O 2.16", "O 2.22", "O 2.30"], "bader_charge": 2.72}], "formation_energy_eV": {"HSE06": -0.18, "LAK": 0.21, "r²SCAN": -0.17, "PBEsol": -0.54}, "shift_of_that_barrier_eV": {"HSE06": 0.54, "LAK": 0.51, "r²SCAN": 0.48, "PBEsol": 0.43}, "agreement_of_the_functionals": {"formation_energy": "opposite signs, with a spread of 0.75 eV, or 273% of its mean size", "shift_of_the_barrier": "the same sign in all, with a spread of 0.11 eV, or 22% of its mean size"}, "relaxed_structure": {"r²SCAN": {"bonds_angstrom": {"La251": {"O238": 2.33, "O84": 2.39, "O240": 2.41, "O134": 2.47, "O125": 2.5, "O237": 2.51, "O239": 2.61}}, "new_bonds_between_host_atoms_angstrom": {"W78–O237": 2.11}, "broken_bonds_angstrom": {"W69–O124": 3.2, "W70–O175": 2.73, "W72–O237": 3.59, "Hf143–O237": 3.0}, "largest_move_of_a_host_atom_angstrom": {"within 5 Å": 1.63, "beyond": 0.37}, "near_atoms_angstrom": {"La251": [0.0, 0.0, 0.0], "O238": [-1.06, -1.06, 1.79], "O84": [-1.56, 1.45, 1.07], "O240": [1.13, 1.22, 1.75], "O134": [1.99, -0.41, -1.41], "O125": [1.55, -1.4, 1.37], "O237": [-2.02, 0.05, -1.49], "O239": [-0.13, -2.17, -1.45], "W72": [1.16, 0.91, -2.9], "W77": [-1.18, -1.2, -2.92], "Hf135": [-0.22, 3.12], "Hf157": [-2.34, 0.33, 2.58], "Hf223": [2.78, -2.17, 0.02], "W73": [-1.47, 1.47, -2.9], "Hf143": [-2.34, 2.74, -0.21], "W76": [1.49, -1.94, -2.79], "O121": [-0.62, 3.78, -1.07]}}}, "other_minima_without_the_electronic_search": {"r²SCAN": [{"eV_higher": 0.31, "bonded_to": "seven O"}, {"eV_higher": 0.63, "bonded_to": "six O"}, {"eV_higher": 0.73, "bonded_to": "seven O"}]}, "electrons": {"HSE06": {"oxide_edges_nearest_the_defect_in_the_clean_stack_eV": {"valence": -4.12}, "those_edges_as_the_layer_of_defects_shifts_them_eV": {"valence": -3.68, "conduction": 1.87}, "peaks_that_it_adds_in_that_gap": "none found", "bader_electrons_gained_by_the_electrode": -0.13, "bader_charges": {"La251": 2.13, "O238": -1.36, "O84": -1.33, "O240": -1.34, "O134": -1.31, "O125": -1.37, "O237": -1.24}, "their_changes_from_the_clean_stack": {"O238": 0.01, "O84": 0.01, "O240": 0.02, "O134": 0.01, "O125": 0.01, "O237": 0.09}, "spin_on_the_near_atoms_muB": 0.0, "shift_of_the_oxide's_bands_eV_by_distance_from_that_interface": {"4 Å": 0.43, "8 Å": 0.37, "10 Å": 0.3, "13 Å": 0.18, "16 Å": 0.12}}, "LAK": {"oxide_edges_nearest_the_defect_in_the_clean_stack_eV": {"valence": -3.48}, "those_edges_as_the_layer_of_defects_shifts_them_eV": {"valence": -3.08, "conduction": 1.5}, "peaks_that_it_adds_in_that_gap": "none found", "bader_electrons_gained_by_the_electrode": -0.11, "bader_charges": {"La251": 2.12, "O238": -1.35, "O84": -1.33, "O240": -1.34, "O134": -1.32, "O125": -1.36, "O237": -1.25}, "their_changes_from_the_clean_stack": {"O238": 0.01, "O84": 0.02, "O240": 0.02, "O134": 0.01, "O125": 0.01, "O237": 0.1}, "spin_on_the_near_atoms_muB": 0.0, "shift_of_the_oxide's_bands_eV_by_distance_from_that_interface": {"4 Å": 0.39, "8 Å": 0.34, "10 Å": 0.28, "13 Å": 0.16, "16 Å": 0.11}}, "r²SCAN": {"oxide_edges_nearest_the_defect_in_the_clean_stack_eV": {"valence": -3.37}, "those_edges_as_the_layer_of_defects_shifts_them_eV": {"valence": -2.99, "conduction": 1.45}, "peaks_that_it_adds_in_that_gap": "none found", "bader_electrons_gained_by_the_electrode": -0.09, "bader_charges": {"La251": 2.09, "O238": -1.33, "O84": -1.31, "O240": -1.32, "O134": -1.29, "O125": -1.34, "O237": -1.22}, "their_changes_from_the_clean_stack": {"O238": 0.01, "O84": 0.02, "O240": 0.02, "O134": 0.02, "O125": 0.01, "O237": 0.1}, "spin_on_the_near_atoms_muB": 0.0, "shift_of_the_oxide's_bands_eV_by_distance_from_that_interface": {"4 Å": 0.37, "8 Å": 0.33, "10 Å": 0.26, "13 Å": 0.16, "16 Å": 0.1}}, "PBEsol": {"oxide_edges_nearest_the_defect_in_the_clean_stack_eV": {"valence": -3.04}, "those_edges_as_the_layer_of_defects_shifts_them_eV": {"valence": -2.71, "conduction": 1.18}, "peaks_that_it_adds_in_that_gap": "none found", "bader_electrons_gained_by_the_electrode": -0.09, "bader_charges": {"La251": 2.0, "O238": -1.27, "O84": -1.25, "O240": -1.26, "O134": -1.23, "O125": -1.28, "O237": -1.16}, "their_changes_from_the_clean_stack": {"O238": 0.01, "O84": 0.01, "O240": 0.02, "O134": 0.01, "O125": 0.01, "O237": 0.1}, "spin_on_the_near_atoms_muB": 0.0, "shift_of_the_oxide's_bands_eV_by_distance_from_that_interface": {"4 Å": 0.33, "8 Å": 0.3, "10 Å": 0.24, "13 Å": 0.14, "16 Å": 0.09}}}, "run_times": ["search of the defect's forms with the learned potential PET-MAD (250 atoms): 176 s on 16 vCPUs (Intel Xeon).", "relaxation with r²SCAN, 5 runs (250 atoms): 175 to 1,131 s each on 16 vCPUs (AMD EPYC, Intel Xeon, Intel Xeon 6975P-C).", "single point with r²SCAN, 3 runs (250 atoms): 482 to 2,260 s each on 32 vCPUs (AMD EPYC, Intel Xeon).", "relaxations with a learned potential, and not DFT (250 atoms): 11 s on one shared H100.", "single point with r²SCAN (250 atoms): 20 s on one H100.", "relaxation with r²SCAN (250 atoms): 23 s on one H100.", "single point with HSE06, 2 runs (250 atoms): 222 to 269 s each on one H100.", "single point with LAK (250 atoms): 974 s on 32 vCPUs (AMD EPYC).", "single point with LAK (250 atoms): 96 s on one H100.", "single point with PBEsol (250 atoms): 487 s on 32 vCPUs (AMD EPYC).", "single point with PBEsol (250 atoms): 36 s on one H100."]}